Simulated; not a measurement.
{"formula": "LuTiGe", "space_group": "P4/nmm", "property": "magnetic moments under pressure", "method": {"name": "r²SCAN, from cells of slightly less and more volume with the shape and atoms relaxed, at 0 K", "program": "dft", "known_error": "In our tests of r²SCAN on three strongly magnetic metals, the net moment's fall with pressure was within 12% of the measured one in two of them, but three times too small in YFe₂, and in 29 crystals whose d ln m/d ln V was 1 or more, another meta-GGA found no magnetic order in half, and typically differed by a factor of two in the rest."}, "notes": ["The remaining notes are on the crystal's structure and ground state.", "r²SCAN can give a metal moments that are too large, or that the real one lacks, and can choose the wrong order."], "caution": "The crystal's structure or ground state is in some doubt; see the notes after the results.", "structure": {"origin_choice": 2, "cell": {"a": 3.986, "c": 7.513}, "sites": [["Lu", "2c", 0.25, 0.25, 0.3471], ["Ti", "2a", 0.75, 0.25, 0], ["Ge", "2c", 0.25, 0.25, 0.7483]], "relaxed_in": "r²SCAN", "starting_structure": "a calculated one from the Materials Project"}, "values": {"log_moment_slope_with_log_volume": 0.49, "hydrostatic_bulk_modulus_GPa": 99.7}, "ground_state": {"method": "r²SCAN", "program": "dft", "energy_above_hull_meV_per_atom": 0, "magnetic_order": "ferromagnetic"}, "notes_on_the_results": {"notes": ["With 2% less and more volume (steps of 0.02 in ln V), and the shape and atoms relaxed, in the same magnetic order, the pressure changes by +2.08 and −1.91 GPa, which is a bulk modulus of 99.7 GPa. Each 1% of volume changes a by 0.34% and c by 0.33%.", "The integral of the spin density's size, which is 0.42 μB per atom, changes by −1.08% when squeezed and by +0.87% when stretched, so d ln m/d ln V is 0.49. The net moment changes by −0.006 and +0.004 μB per formula unit.", "The remaining notes are on the crystal's structure and ground state.", "Learned potentials relaxed some other structures of this formula and put them higher, and DFT didn't calculate them, so one may still be lower."]}, "run_times": {"this_property": ["r²SCAN relaxation in a fixed cell, 5 runs (6 atoms, 810 k-points, spin-polarised): from 18 s (2 steps) to 37 s (4 steps) on 16 vCPUs (AMD EPYC), summing to 1.9 min."]}}